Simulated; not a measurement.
{"formula": "ScCo2Ga", "space_group": "P4/mmm", "property": "Bader charges", "method": {"name": "r²SCAN, with Bader's analysis of the density", "program": "our DFT code", "known_error": "In our tests on over 100 crystals, our DFT code's and VASP's mean charges of an element differed by 0.01 e in the median, and by about 0.3 e at most, in perchlorates, where our DFT code's match a calculation with all the electrons."}, "notes": ["A Bader charge is not an oxidation state: in a salt it's usually smaller, and in an alloy it also counts how the atoms share the space.", "Our own script averages the atoms' charges, and gives any maximum of the density on a bond between two like atoms of a non-metal or metalloid to those atoms.", "Electrons between the atoms, as in an electride, count as an atom's unless the density has a maximum there.", "The remaining notes are on the crystal's structure and ground state.", "r²SCAN puts the magnetic metals Cr, Fe and Co too low in energy beside many of their compounds, so one that has been made can seem unstable, most of all where that element is among its competing phases.", "r²SCAN can give a metal moments that are too large, or that the real one lacks, and can choose the wrong order."], "caution": "The crystal's structure or ground state is in some doubt; see the notes after the results.", "structure": {"cell": {"a": 4.129, "c": 3.155}, "sites": [["Sc", "1a", 0, 0, 0], ["Co", "2e", 0, 0.5, 0.5], ["Ga", "1c", 0.5, 0.5, 0]], "relaxed_in": "r²SCAN", "starting_structure": "a calculated one from the Open Quantum Materials Database"}, "values": {"mean_charges_e": {"Sc": 1.43, "Co": -0.6, "Ga": -0.23}, "mean_basin_volumes_Å3": {"Sc": 9.7, "Co": 14.6, "Ga": 14.9}}, "ground_state": {"method": "r²SCAN", "program": "our DFT code", "energy_above_hull_meV_per_atom": 104, "magnetic_order": "antiferromagnetic"}, "notes_on_the_results": {"notes": ["The remaining notes are on the crystal's structure and ground state.", "Another structure of this formula, one from the Materials Project in space group Fm-3m, lies 54 meV per atom below the crystal."]}, "run_times": {"this_property": ["Our DFT code, r²SCAN single point with Bader charges (8 atoms, 810 k-points, spin-polarised): 51 s on 4 vCPUs (Intel Xeon)."]}}